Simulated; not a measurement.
{"what": "The least recoil energy that knocks TiF off a surface, as in sputtering and in the ion step of plasma atomic layer etching", "surface": "bare TiN(100), then modified (N replaced by 3 F: 1 in the cell, or 1.4 per nm²)", "kick": "It's given to the group TiF, led by its Ti, along the outward normal. All its atoms get the same velocity, whereas a real collision usually hits one. Of a recoil of the Ti alone, only 72% would be the motion of the group as a whole, so its threshold could be quite different.", "series": "Other records change the material, its ending, the modifier, its coverage, the kicked atoms or the angle.", "method": "Born–Oppenheimer molecular dynamics in plane-wave PAW DFT, with r²SCAN in VASP, a cutoff of 400 eV and no dipole correction. It has a shifted 2×2 mesh, Gaussian smearing of 0.2 eV, whose free energy it follows, and the PAW files F, N and Ti_pv.", "search": "The kicked atoms are given one common velocity, and the rest start still, at 0 K. Velocity Verlet moves them on VASP's forces, with no thermostat and a time step that keeps each move under about 0.1 Å. As bonds stretch, the electrons are solved again from spin-polarised starts, and a lower state is taken. A trial near the threshold then goes back to about where that state became the lower. The energy that it still gains is added to the outward motion of the kicked atoms and their ligands. A trial ends once the leading atom has turned back, or has come clear, with whatever it carries, by 2.5 Å more than the covalent radii's sum and at least 4 Å, or by 0.8 Å less once it's over the whole slab and pulled by under 0.2 eV/Å. One that does neither in 1.6 ps or 700 steps, or that nears the slab's next image, counts as not leaving. One that is clear counts as leaving if it has energy to spare. That is its kinetic energy along the normal, less the binding that remains and the numerical drift of the total energy, of which a hot molecule, or one with atoms that weren't kicked, is charged only its rise's share. The binding comes from the slab and the fragment calculated apart, each neutral and as it stands. Kicks are tried until one that takes it off and one that doesn't lie within 6%. That assumes that a stronger kick never does less, which can fail where the atom runs into others or can take them with it. Where that seemed likely, a weaker kick was tried too.", "limits": "This is one site and one direction, and counts only the first flight. What leaves is taken to be neutral, and the electrons stay in their lowest state that was found. Their total spin is free to change, which a real flight may be too quick for, and would then cost more. There are no vibrations, which would spread the threshold, and no spin–orbit coupling, which would lower it for a heavy open-shell atom. It isn't the ion energy at which sputtering begins, since an ion passes on only part of its energy, and that has to be turned outwards.", "check_against_measurements": "Three thresholds in r²SCAN were checked against electron-beam damage. A threshold's largest part is the energy to free an atom, which was checked by 24 elements' cohesive energies, without zero-point or spin–orbit terms. In r²SCAN those are a mean of 0.36 eV (6%) off, and the differences between elements 0.51 eV (25%), of which 94% have the right sign. The three thresholds meet the marks that were set beforehand, and those differences miss theirs, of 20%. Neither check has a surface of this sort, so it's unchecked.", "slab": "Ti₃₂F₃N₃₁, over 71 Å². The slab was cut from the bulk crystal, with 4 atomic layers. The lowest 2 are held at the bulk's places. The modified layer is the lowest, in r²SCAN+rVV10 in our DFT code, of those that learned potentials proposed after 5,256 trial structures. A plasma leaves a layer that is less ordered, and often thicker. Its lattice is r²SCAN+rVV10's, from our DFT code. Its free atoms were relaxed in r²SCAN in VASP, to a largest force of 0.04 eV/Å.", "threshold_in_r²SCAN": {"eV": 8.18, "between_eV": [7.959, 8.397], "found": "as the middle of those two kicks, to within 2.7%", "the_Ti_leaves_just_above_it_as": "TiF", "ratio_to_the_frozen_removal_energy": 1.14}, "the_kicked_atoms": {"about": "In r²SCAN, before the kick. Bonds are judged by distance, up to 1.25 times the covalent radii's sum, but none is counted between a compound's cations, and only one for an H on a non-metal. Bader's charges scatter by about 0.1 e between like atoms.", "kicked_mass_Da": 66.9, "depth_of_the_Ti_under_the_highest_atom_Å": 1.79, "bonds_to_the_rest_Å": {"Ti–N": [1.93, 2.13, 2.13, 2.24], "Ti–F": [2.3]}, "bonds_within_the_group_Å": {"Ti–F": [1.83]}, "Bader_charges_e": {"the_kicked_Ti": 1.96, "the_whole_group": 1.27, "mean_of_the_atoms_that_hold_it": {"F": -0.86, "N": -1.71}}}, "frozen_removal_energy": {"about": "The energy to take the kicked atoms far away with every atom frozen, theirs and the slab's, as single points on the r²SCAN structure. The slab and the free atoms are each neutral, and each the lowest that a few starting spins led to. The other methods start from r²SCAN's electronic states, and only rVV10 has long-range dispersion. Nothing relaxes, so it's more than a desorption energy.", "eV": {"r²SCAN": 7.15, "r²SCAN+rVV10": 7.5, "PBEsol": 8.17, "RPBE": 6.38}, "the_methods": "agree that it costs energy", "spread_eV": 1.79, "spread_%_of_r²SCAN's": 25.0, "moments_in_r²SCAN_μB": {"free TiF": 3, "the slab that is left": 0.0}}, "trials_in_r²SCAN": [{"kick_eV": 7.959, "outcome": "the Ti turned back", "after_fs": 412, "steps_calculated": 154, "highest_rise_of_the_group's_centre_Å": 5.06, "gained_by_changes_of_spin_state_eV": 0.03, "drift_of_the_total_energy_%_of_the_kick": -0.1}, {"kick_eV": 8.397, "outcome": "TiF leaves", "after_fs": 160, "steps_calculated": 65, "highest_rise_of_the_group's_centre_Å": 4.13, "kinetic_energy_along_the_normal_eV": 0.76, "binding_that_remains_eV": 0.26, "spare_eV": 0.51, "gained_by_changes_of_spin_state_eV": 0.03, "drift_of_the_total_energy_%_of_the_kick": 0.0}, {"kick_eV": 10.31, "outcome": "TiF leaves", "after_fs": 111, "steps_calculated": 49, "highest_rise_of_the_group's_centre_Å": 4.1, "kinetic_energy_along_the_normal_eV": 2.73, "binding_that_remains_eV": 0.27, "spare_eV": 2.46, "gained_by_changes_of_spin_state_eV": 0.09, "drift_of_the_total_energy_%_of_the_kick": 0.0}], "the_slowest_flight_that_left": {"about": "In r²SCAN, after the kick of 8.397 eV. The rise, the kinetic energy and the pull are along the normal, for the centre of mass of the kicked atoms with any ligands that hung on them, less any that have broken away. Their moment is that within the PAW spheres, which hold only part of it.", "columns": ["fs", "rise_Å", "kinetic_energy_eV", "the_cell's_potential_energy_eV", "pull_back_eV_per_Å", "moment_μB"], "rows": [[10.41, 0.5, 7.7, 0.67, 2.34, 0.0], [22.28, 1.04, 6.13, 1.99, 3.57, 0.73], [35.51, 1.55, 4.31, 3.66, 3.36, 1.29], [50.51, 2.02, 2.83, 4.91, 2.66, 1.58], [70.16, 2.53, 1.86, 5.68, 1.29, 1.84], [92.61, 3.0, 1.33, 6.29, 0.89, 1.89], [120.68, 3.51, 0.98, 6.57, 0.49, 1.92], [151.56, 4.0, 0.79, 6.81, 0.24, 1.96]], "hardest_pull_eV_per_Å": 3.67, "at_a_rise_of_Å": 1.21, "as_TiF_comes_clear": {"angle_from_the_normal_deg": 29, "kinetic_energy_of_its_sideways_motion_eV": 0.23, "kinetic_energy_of_its_rotation_and_vibration_eV": 0.01, "kinetic_energy_of_the_slab_eV": 0.5, "largest_move_of_an_atom_of_the_slab_Å": 0.21}}, "tests_of_the_method": {"The frozen removal energy in r²SCAN on a shifted 4×4 mesh": {"eV": 7.27, "difference_eV": 0.11, "difference_%": 1.6}}, "structure": {"about": "In Å, with atoms counted from 0.", "cell": [[8.449, 0.0, 0.0], [0.0, 8.449, 0.0], [0.0, 0.0, 22.3]], "symbols": ["Ti", "Ti", "Ti", "Ti", "Ti", "Ti", "Ti", "Ti", "N", "N", "N", "N", "N", "N", "N", "N", "Ti", "Ti", "Ti", "Ti", "Ti", "Ti", "Ti", "Ti", "N", "N", "N", "N", "N", "N", "N", "N", "Ti", "Ti", "Ti", "Ti", "Ti", "Ti", "Ti", "Ti", "N", "N", "N", "N", "N", "N", "N", "N", "Ti", "Ti", "Ti", "Ti", "Ti", "Ti", "Ti", "Ti", "N", "N", "N", "N", "N", "N", "N", "F", "F", "F"], "positions": [[2.112, 4.224, 2.0], [4.224, 6.336, 2.0], [2.112, 0.0, 2.0], [4.224, 2.112, 2.0], [6.336, 4.224, 2.0], [0.0, 6.336, 2.0], [6.336, 0.0, 2.0], [0.0, 2.112, 2.0], [4.224, 4.224, 2.0], [6.336, 6.336, 2.0], [4.224, 0.0, 2.0], [6.336, 2.112, 2.0], [0.0, 4.224, 2.0], [2.112, 6.336, 2.0], [0.0, 0.0, 2.0], [2.112, 2.112, 2.0], [4.224, 4.224, 4.112], [6.336, 6.336, 4.112], [4.224, 0.0, 4.112], [6.336, 2.112, 4.112], [0.0, 4.224, 4.112], [2.112, 6.336, 4.112], [0.0, 0.0, 4.112], [2.112, 2.112, 4.112], [6.336, 4.224, 4.112], [0.0, 6.336, 4.112], [6.336, 0.0, 4.112], [0.0, 2.112, 4.112], [2.112, 4.224, 4.112], [4.224, 6.336, 4.112], [2.112, 0.0, 4.112], [4.224, 2.112, 4.112], [6.388, 4.246, 6.275], [0.0, 6.337, 6.084], [6.388, -0.022, 6.275], [0.0, 2.112, 6.284], [2.061, 4.246, 6.275], [4.224, 6.337, 6.34], [2.061, -0.022, 6.275], [4.224, 2.112, 6.254], [0.0, 4.245, 6.328], [2.091, 6.337, 6.286], [0.0, -0.02, 6.328], [2.12, 2.112, 6.253], [4.224, 4.215, 6.262], [6.358, 6.337, 6.287], [4.224, 0.01, 6.262], [6.329, 2.112, 6.253], [0.0, 4.045, 8.563], [2.298, 6.337, 8.314], [0.0, 0.179, 8.563], [2.138, 2.112, 8.279], [4.224, 4.195, 8.273], [6.151, 6.337, 8.314], [4.224, 0.029, 8.273], [6.311, 2.112, 8.279], [2.111, 4.242, 8.4], [4.224, 6.337, 8.522], [2.111, -0.018, 8.4], [4.224, 2.112, 8.416], [6.338, 4.242, 8.399], [6.338, -0.018, 8.399], [0.0, 2.112, 8.487], [-0.002, -0.236, 10.349], [0.0, 6.337, 8.338], [-0.002, 4.461, 10.349]], "held_atoms": [0, 1, 2, 3, 4, 5, 6, 7, 8, 9, 10, 11, 12, 13, 14, 15, 16, 17, 18, 19, 20, 21, 22, 23, 24, 25, 26, 27, 28, 29, 30, 31], "kicked_atoms": [48, 65], "direction_of_the_kick": [0, 0, 1], "moves_of_over_0.2_Å_by_the_end_of_the_trial_at_8.397_eV": {"Ti 48": [0.0, -0.8, 4.1], "Ti 50": [0.0, -0.01, 0.2], "F 63": [0.0, -0.03, 0.21], "F 65": [0.0, -1.18, 4.19]}}, "run_times": ["r²SCAN relaxation in VASP (66 atoms): 1,755 s on 32 vCPUs (Intel Xeon).", "single point in VASP (r²SCAN), 6 runs (64 to 66 atoms): 492 to 1,152 s each on 32 vCPUs (AMD EPYC, Intel Xeon).", "single points of a free atom or molecule in VASP, in several spin states (r²SCAN), 3 runs (2 atoms): 284 to 376 s each on 16 vCPUs (AMD EPYC).", "a leg of a r²SCAN trajectory in VASP, 12 runs (66 atoms): 1,734 to 5,310 s each on 32 vCPUs (AMD EPYC, Intel Xeon).", "single points in VASP (r²SCAN, r²SCAN+rVV10, PBEsol, RPBE), 2 runs (64 to 66 atoms): 272 to 388 s each on 32 vCPUs (AMD EPYC).", "single points of a free atom or molecule in VASP, in several spin states (r²SCAN, r²SCAN+rVV10, PBEsol, RPBE) (2 atoms): 349 s on 16 vCPUs (AMD EPYC).", "r²SCAN single point in VASP, with Bader's charges by critic2 (66 atoms): 209 s on 32 vCPUs (Intel Xeon)."]}